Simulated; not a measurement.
{"formula": "AgFe2F8", "space_group": "C2/m", "property": "effective masses", "method": {"name": "r²SCAN+U without spin–orbit coupling or phonons, as the bare bands' conductivity masses, averaged over each edge's carriers at 300 K", "program": "The DFT code and BoltzTraP2 26.3.1"}, "notes": ["A carrier's mass is the harmonic mean over directions.", "The distance to the next band is the least at one k-point, among the states within 0.1 eV of the edge.", "The moments are held in their order, which a real crystal may have lost at 300 K. Another order, even of nearly the same energy, can halve or double a heavy mass.", "Values are capped at 50 mₑ. A heavier mass is only rough, and the interpolation's noise can make it far too light.", "These masses can depend strongly on the U, and with the same U two codes differed by a quarter in one of our tests. Real carriers in such a crystal may hop as small polarons, which are left out.", "The remaining notes are on the crystal's structure and ground state.", "r²SCAN+U can choose the wrong magnetic order, or give one to a crystal that really has none."], "caution": "Some of these results are doubtful; see the notes after them.", "structure": {"cell": {"a": 8.207, "b": 6.309, "c": 5.372, "beta": 100.27}, "sites": [["Ag", "2a", 0, 0, 0], ["Fe", "4i", 0.3167, 0, 0.5523], ["F", "4i", 0.2007, 0, 0.828], ["F", "4i", 0.4412, 0, 0.2775], ["F", "8j", 0.1423, 0.192, 0.3433]], "relaxed_in": "r²SCAN+U (U = 2.5 eV on Fe)", "starting_structure": "a calculated one from the Alexandria database"}, "values": {"electron_mass_mₑ": 5.6, "electron_masses_by_direction_mₑ": {"along a": 2.7, "along b": 5.8, "normal to the ab plane": "over 50"}, "electron_density_of_states_mass_mₑ": 5.9, "effective_density_of_conduction_states_at_300_K_per_cm3": 3.6e+20, "distance_to_the_next_conduction_band_of_its_spin_eV": 1.87, "hole_mass_mₑ": 5.5, "hole_masses_by_direction_mₑ": {"at 24° from [101]": 2.6, "along b": 6.1, "along [10−1]": "over 50"}, "hole_density_of_states_mass_mₑ": 12, "effective_density_of_valence_states_at_300_K_per_cm3": 1.1e+21, "distance_to_the_next_valence_band_of_its_spin_eV": 0.25}, "ground_state": {"method": "r²SCAN+U", "program": "dft", "energy_above_hull_meV_per_atom": 82, "magnetic_order": "antiferromagnetic"}, "notes_on_the_results": {"notes": ["Electrons: 2.74 mₑ along a, 5.83 along b and 290 normal to the ab plane, with a harmonic mean of 5.56. Their density-of-states mass, with all bands and valleys, is 5.94 mₑ. At the edge's own wavevector, the next band of its spin lies 1.99 eV higher. Among the states within 0.1 eV of the edge, that vertical distance falls to about 1.87 eV.", "Holes: 2.65 mₑ at 24° from [101], 6.11 along b and 120 along [10−1], with a harmonic mean of 5.46. Their density-of-states mass, with all bands and valleys, is 12.3 mₑ. At the edge's own wavevector, the next band of its spin lies 0.46 eV lower. Among the states within 0.1 eV of the edge, that vertical distance falls to about 0.25 eV.", "The gap of these bands, 1.12 eV, is well under HSE06's, 2.85, but HSE06 can overstate the gaps of such compounds, so either may be the nearer.", "The magnetic cell is twice as large as the crystal's primitive cell. That folds the bands, so the next band can be the same one, brought from another wavevector.", "The remaining notes are on the crystal's structure and ground state.", "The crystal has moments on Ag, which has no U, and in our tests on such compounds the gap in r²SCAN+U was typically a third of HSE06's."], "on_the_method": {"known_error": "We have no test on magnets or on bands as narrow as its electrons' and holes', whose masses depend strongly on the functional and the U, and whose real carriers often hop as small polarons."}}, "run_times": {"this_property": ["r²SCAN+U single point with band energies, 5 runs (22 atoms, 147 k-points, spin-polarised): from 23 s (bands at 57 k-points) to 56 s (bands at 320 k-points) on 16 vCPUs (AMD EPYC), summing to 3.8 min.", "BoltzTraP2, band interpolation and Boltzmann transport (22 atoms, 8 bands, 582 irreducible k-points): 8 s on 4 vCPUs (AMD EPYC).", "Together these used 61 vCPU-minutes."]}}